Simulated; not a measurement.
{"formula": "CrAsO4", "space_group": "Cmmm", "property": "electric field gradients and quadrupole couplings", "method": {"name": "r²SCAN+U (U = 1 eV on Cr)", "program": "dft", "known_error": "In our tests on 74 crystals, none a known magnet or with a U, 83 quadrupole couplings lay typically 10% from the measured ones, but small ones can be far off, and in four salts with nearly degenerate d orbitals Fe's Mössbauer splittings were mostly 1.6 to 3 times too large."}, "notes": ["The gradients are for atoms at rest. Vzz is the tensor's principal value of largest size. A coupling is the size of eQVzz/h, for the isotope's tabulated quadrupole moment Q (Stone, IAEA, INDC(NDS)-0833, 2021). A site's number counts its element's sites in the structure's order.", "The gradients are those of the magnetic state, whose order, uneven filling of the orbitals or slight distortion can give a site a gradient or an asymmetry that the structure's symmetry forbids. Where it makes a site's atoms differ, the largest is given. An NQR line leaves out the hyperfine field of that order, which would split it.", "The remaining notes are on the crystal's structure and ground state.", "In our tests on oxides, the gap in r²SCAN with a U missed measured ones by 0.5 eV on average, and was about as often too wide as too narrow.", "r²SCAN+U can choose the wrong magnetic order, or give one to a crystal that really has none."], "values": {"sites": {"Cr": {"Vzz_1e21_V_per_m2": 2.75, "asymmetry": 0.01, "isotope": "53Cr", "quadrupole_coupling_size_MHz": 9.99, "highest_NQR_line_MHz": 5.0}, "As": {"Vzz_1e21_V_per_m2": -7.98, "asymmetry": 0.46, "Vzz_axis": "along a (towards a neighbouring O)", "isotope": "75As", "quadrupole_coupling_size_MHz": 60.0, "highest_NQR_line_MHz": 31.1}, "O1": {"Vzz_1e21_V_per_m2": 12.8, "asymmetry": 0.71, "isotope": "17O", "quadrupole_coupling_size_MHz": 7.91, "highest_NQR_line_MHz": 2.2}, "O2": {"Vzz_1e21_V_per_m2": -15.6, "asymmetry": 0.49, "isotope": "17O", "quadrupole_coupling_size_MHz": 9.64, "highest_NQR_line_MHz": 2.77}}}, "structure": {"cell": {"a": 6.166, "b": 6.41, "c": 2.89}, "sites": [["Cr", "2a", 0, 0, 0], ["As", "2c", 0.5, 0, 0.5], ["O", "4h", 0.21, 0, 0.5], ["O", "4i", 0, 0.3134, 0]], "relaxed_in": "r²SCAN+U (U = 1 eV on Cr)", "starting_structure": "a calculated one from the Alexandria database"}, "ground_state": {"method": "r²SCAN+U", "program": "dft", "energy_above_hull_meV_per_atom": 22, "magnetic_order": "antiferromagnetic"}, "notes_on_the_results": {"notes": ["By Löwdin's projections, As's p orbital along the axis of Vzz holds 0.67 electrons, and the two across it 0.65 each on average. These counts move charge from anions to cations, so they compare only between sites with like neighbours, and to about 0.03 electron. In our tests an imbalance of under 0.2 electron followed the gradient poorly.", "The remaining notes are on the crystal's structure and ground state.", "The crystal lies 22 meV per atom above another structure of this formula, one from our own calculations in space group Pbcn."]}, "run_times": {"this_property": ["r²SCAN+U single point with electric field gradients (12 atoms, 360 k-points, spin-polarised): 43 s on 4 vCPUs (AMD EPYC).", "r²SCAN+U single point (12 atoms, 360 k-points, spin-polarised): 41 s on 4 vCPUs (AMD EPYC).", "Together these used 5.6 vCPU-minutes."]}}